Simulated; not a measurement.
{"formula": "Sc6Mg2Co", "space_group": "Amm2", "property": "electric field gradients and quadrupole couplings", "method": {"name": "r²SCAN", "program": "dft", "known_error": "In our tests on 74 crystals, none a known magnet or with a U, 83 quadrupole couplings lay typically 10% from the measured ones, but small ones can be far off, and in four salts with nearly degenerate d orbitals Fe's Mössbauer splittings were mostly 1.6 to 3 times too large."}, "notes": ["The gradients are for atoms at rest. Vzz is the tensor's principal value of largest size. A coupling is the size of eQVzz/h, for the isotope's tabulated quadrupole moment Q (Stone, IAEA, INDC(NDS)-0833, 2021). A site's number counts its element's sites in the structure's order.", "The gradients are those of the magnetic state, whose order, uneven filling of the orbitals or slight distortion can give a site a gradient or an asymmetry that the structure's symmetry forbids. Where it makes a site's atoms differ, the largest is given. An NQR line leaves out the hyperfine field of that order, which would split it.", "The remaining notes are on the crystal's structure and ground state.", "r²SCAN puts the magnetic metals Cr, Fe and Co too low in energy beside many of their compounds, so one that has been made can seem unstable, most of all where that element is among its competing phases.", "r²SCAN can give a metal moments that are too large, or that the real one lacks, and can choose the wrong order."], "caution": "Some of these results are doubtful; see the notes after them.", "values": {"sites": {"Sc1": {"Vzz_1e21_V_per_m2": -1.71, "asymmetry": 0.8, "Vzz_axis": "along c", "isotope": "45Sc", "quadrupole_coupling_size_MHz": 9.12, "highest_NQR_line_MHz": 1.82}, "Sc2": {"Vzz_1e21_V_per_m2": -1.36, "asymmetry": 0.66, "Vzz_axis": "along c (towards a neighbouring Co)", "isotope": "45Sc", "quadrupole_coupling_size_MHz": 7.25, "highest_NQR_line_MHz": 1.48}, "Sc3": {"Vzz_1e21_V_per_m2": -1.61, "asymmetry": 0.97, "isotope": "45Sc", "quadrupole_coupling_size_MHz": 8.58, "highest_NQR_line_MHz": 1.65}, "Sc4": {"Vzz_1e21_V_per_m2": 1.77, "asymmetry": 0.83, "Vzz_axis": "at 38° to its shortest bond (to Mg)", "isotope": "45Sc", "quadrupole_coupling_size_MHz": 9.41, "highest_NQR_line_MHz": 1.87}, "Mg": {"Vzz_1e21_V_per_m2": 1.37, "asymmetry": 0.4, "isotope": "25Mg", "quadrupole_coupling_size_MHz": 6.6, "highest_NQR_line_MHz": 1.92}, "Co": {"Vzz_1e21_V_per_m2": 5.79, "asymmetry": 0.27, "isotope": "59Co", "quadrupole_coupling_size_MHz": 58.8, "highest_NQR_line_MHz": 12.5}}}, "structure": {"cell": {"a": 3.329, "b": 14.804, "c": 8.362}, "sites": [["Sc", "2a", 0, 0, 0], ["Sc", "2b", 0.5, 0, 0.4279], ["Sc", "4d", 0, 0.1275, 0.6711], ["Sc", "4e", 0.5, 0.197, 0.976], ["Mg", "4d", 0, 0.1607, 0.2824], ["Co", "2b", 0.5, 0, 0.7572]], "relaxed_in": "r²SCAN", "starting_structure": "a calculated one from the Alexandria database"}, "ground_state": {"method": "r²SCAN", "program": "dft", "energy_above_hull_meV_per_atom": 88, "magnetic_order": "ferromagnetic"}, "notes_on_the_results": {"notes": ["At Mg and Co, a coarser mesh of k-points may change the gradient by up to a quarter, or by 0.04 × 10²¹ V/m² where it is small.", "Where the asymmetry is near 1, Vzz's sign and axis say little.", "The remaining notes are on the crystal's structure and ground state.", "The crystal's relaxation moved far from the starting structure."]}, "run_times": {"this_property": ["r²SCAN single point with electric field gradients, 2 runs (9 atoms, spin-polarised): 2.6 min (936 k-points) and 5.1 min (1,920 k-points) on 16 vCPUs (AMD EPYC)."]}}